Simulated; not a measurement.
{"fragment": "CH3CHOH", "formula": "C2H5O", "covered_by": "F*, 10 in the cell, or 9.9 a nm²", "face": "Rh(111)", "about": "Part of a network of reactions for the thermal atomic layer deposition of Rh on itself. The slab was cut from the crystal at rev-vdW-DF2's lattice (a = 3.811 Å), and is 6.6 Å thick, with its lowest 50% of atoms held. In rev-vdW-DF2's tests of this slab with Cl, CO and an adatom, a finer k-mesh than the energies' moved an energy of adsorption by up to 0.01 eV (0.6%), a wider cell (where the site was the same) by 0.04 eV (2.1%), and more held layers by 0.06 eV (3.0%), where the percentages are of those energies' mean size. The clean slab has no moment in rev-vdW-DF2, but r²SCAN+rVV10 has a magnetic state that is 3 meV an atom lower, which isn't used.", "method": "Plane-wave PAW DFT in our DFT code. rev-vdW-DF2 made the structures and vibrations, from starts that learned potentials proposed, and r²SCAN+rVV10, optB88-vdW and RPBE are single points on those structures. optB88-vdW is close kin to rev-vdW-DF2, so their agreement shows little. RPBE has no dispersion, so it binds large fragments too weakly, to the slab and to each other. A star marks what is adsorbed. Energies are electronic, with no zero-point energy unless they say so. PET-MAD ran with D3 dispersion. The slab is Rh64, with its lowest 32 atoms held, in a cell of 1.01 nm² by 25 Å, with a dipole correction. Its k-mesh is 2×2 shifted for structures and 3×3 shifted for energies, which are extrapolated from a Gaussian smearing of 0.2 eV. Each energy had a search for lower electronic states. rev-vdW-DF2's also tested for a magnet, and the other methods have spin only where it found one. In a bond or a structure the slab's atoms are marked (s) and the layer's (l), and z is from the slab's highest atom under the layer alone. Atoms count as bonded within 1.22 times the sum of their covalent radii plus 0.1 Å, and hollows of different stacking aren't told apart. Wavenumbers are with the slab held still, so by the reduced mass the stretch of a bond to one of its atoms is too low, by up to about half where that atom is much the lighter. The layer is held still too, so the stretch of a heavy atom's bond to one of its light atoms can be several times too low. The layer's copies are spectators, and whatever the equation names is added to them. Every structure has that same count, which stay whole on the slab but are arranged anew, and its energy is taken against the layer alone, as its own search arranged it, which needn't be the lowest way. What is added can squeeze the spectators into the rest of a small cell, which can cost more than on a wide face at this coverage. Only a metal atom that is added, bare or in a complex, may bond to spectators, and not if one of its ligands is their like. Any other bond to one counts as another species, and so as another step. Whether such a layer would form, or last at a process's temperature, isn't tested here.", "the_layer_alone_in_rev-vdW-DF2": {"copies_by_their_bonds": {"F to 2 Rh": 4, "F to 1 Rh": 3, "F to 3 Rh": 3}}, "known_errors": ["Against 9 binding energies of H, O and small molecules on Ru, Rh and Ir, derived from measurements, the mean absolute error was 0.33 eV (29% of the mean size) in rev-vdW-DF2, 0.49 (43%) in r²SCAN+rVV10, 0.33 (29%) in optB88-vdW and 0.29 (25%) in RPBE. In rev-vdW-DF2, all of them were too strong. RPBE's error is mostly that of NH₃ and two alkanes, which it binds too weakly or not at all. In rev-vdW-DF2, 7 differences between them of over 0.2 eV (0.61 on average) were 25% off, and 100% had the right sign. So rev-vdW-DF2 missed our pass mark (0.2 eV and 25%, with differences under 50% off and 85% right in sign). Trends between faces are barely tested. No measured case had a halogen, a precursor or a large ligand, or was on Mo or a compound.", "That check is of clean faces. Among spectators only two values were checked, water's binding among O on Ru and CO's barrier to burning among O on Rh (with 0.44 of a layer, against the measured 0.5), and the mean absolute error was 0.18 eV (20% of the mean size) in rev-vdW-DF2, 0.33 (37%) in r²SCAN+rVV10, 0.18 (21%) in optB88-vdW and 0.27 (30%) in RPBE. These are too few for a pass.", "A lower arrangement may exist. A fragment that is no step's reactant has seldom had such a start.", "Of 161 random states and tops on covered faces, a search twice as long from another seed found one lower by over 0.1 eV for 29 (18%), by 1.12 eV at most, and only a higher one for 25. It found one for 1 of the 2 that had none.", "In 14 random cases with no spin in the narrower cells, VASP's r²SCAN+rVV10 gave the saddles' heights over their two ends within 0.008 eV of this program's on average (1.0% of their mean size), and 0.04 eV at worst."], "search": "The learned potential PET-MAD relaxed 72 starts, and then 32 changes to the lowest. Some were set aside, as it bonded to a spectator (24 starts); a spectator rose out of contact with the slab (1 start). Another learned potential relaxed the lowest again. DFT relaxed 5 of the proposed structures.", "reaction": "2 CH4(g) + H2O(g) → CH3CHOH* + 2.5 H2(g)", "its_energy_eV": {"covered": {"rev-vdW-DF2": 0.04, "r²SCAN+rVV10": 0.22, "optB88-vdW": -0.1, "RPBE": 0.79, "range": "0.89 eV, 310% of their mean size (0.32 eV without RPBE)", "signs": "differ"}, "clean": {"rev-vdW-DF2": 1.3, "r²SCAN+rVV10": 1.3, "optB88-vdW": 1.25, "RPBE": 2.47}}, "rise_from_the_clean_face_eV": {"rev-vdW-DF2": -1.26, "r²SCAN+rVV10": -1.08, "optB88-vdW": -1.35, "RPBE": -1.68, "range": "0.60 eV, 45% of their mean size (0.27 eV without RPBE)", "signs": "agree"}, "in_rev-vdW-DF2": {"bonded": "no bond to the slab", "bonded_on_the_clean_face": "C to 1 Rh; O to 1 Rh", "bonds_to_the_slab_Å": "none, and the nearest contact is 2.63 Å", "own_bonds_Å": {"C1–H2": 1.1, "C1–H3": 1.1, "C1–H4": 1.09, "C1–C5": 1.46, "C5–H6": 1.1, "C5–O7": 1.26, "O7–H8": 1.07}, "bader_charge_e": 0.85, "bader_charges_e": {"C1": 0.02, "H2": 0.09, "H3": 0.11, "H4": 0.06, "C5": 0.88, "H6": 0.12, "O7": -1.1, "H8": 0.67}, "work_function_eV": {"the_layer_alone": 7.8, "with_it": 6.27}, "wavenumbers_cm-1": "40 61 95 134 163 229 254 512 772 903 1051 1124 1140 1313 1324 1389 1394 1459 1613 2078 2937 2979 3006 3079", "to_the_nearest_spectators_Å": ["H8–F(l) 1.35", "H6–F(l) 2.32", "C5–F(l) 2.39"], "structure_Å": "C1 0.00 0.00 4.30; H2 -0.08 -1.09 4.46; H3 0.93 0.13 3.72; H4 0.04 0.55 5.25; C5 -1.11 0.42 3.45; H6 -1.27 -0.10 2.50; O7 -1.94 1.29 3.82; H8 -2.62 1.56 3.04; F(l) -3.42 1.89 1.99; F(l) -3.19 -0.95 1.52; F(l) -0.11 1.95 1.92"}, "notes": ["CH3CHOH* is bound differently on the clean face (C to 1 Rh; O to 1 Rh), so the two faces' values are of unlike states."], "doubts": ["Some of these results are doubtful; see the notes after them."], "notes_on_the_results": {"doubts": ["CH3CHOH* has no bond to the surface, but a Bader charge of +0.85 e in rev-vdW-DF2. The energy of such a transfer of charge depends on the cell's area, and these functionals tend to overstate it."]}, "run_times": ["a search for a fragment's layers with the learned potential PET-MAD (88 atoms): 1,709 s on 16 vCPUs (AMD EPYC).", "anneals by molecular dynamics, and relaxations with a learned potential, and not DFT (74 atoms): 104 s on one shared H100.", "relaxations with a learned potential, and not DFT, 2 runs (74 to 82 atoms): 1 to 2 s each on one shared H100.", "rev-vdW-DF2 relaxation of a slab in our DFT code, 9 runs (74 to 82 atoms): 43 to 593 s each on 16 vCPUs (AMD EPYC, Intel Xeon).", "rev-vdW-DF2 single point on a slab in our DFT code, with a search for lower electronic states, 4 runs (74 to 82 atoms): 21 to 682 s each on 16 vCPUs (AMD EPYC, Intel Xeon).", "a search for a fragment's poses with the learned potential PET-MAD (72 atoms): 464 s on 16 vCPUs (AMD EPYC).", "a search for a fragment's poses among spectators with the learned potential PET-MAD (82 atoms): 471 s on 16 vCPUs (Intel Xeon).", "r²SCAN+rVV10 single point on a slab in our DFT code, with a search for lower electronic states, 2 runs (74 to 82 atoms): 402 to 780 s each on 16 vCPUs (Intel Xeon).", "optB88-vdW single point on a slab in our DFT code, with a search for lower electronic states, 2 runs (74 to 82 atoms): 66 to 104 s each on 16 vCPUs (AMD EPYC, Intel Xeon).", "RPBE single point on a slab in our DFT code, with a search for lower electronic states, 2 runs (74 to 82 atoms): 83 to 85 s each on 16 vCPUs (Intel Xeon).", "rev-vdW-DF2 force constants of an adsorbate by finite differences in our DFT code, 2 runs (82 atoms): 568 to 1,401 s each on 16 vCPUs (AMD EPYC, Intel Xeon)."]}